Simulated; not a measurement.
{"formula": "K2SnAs2O6", "space_group": "P-3m1", "property": "spin–orbit splittings at the band edges", "method": {"name": "r²SCAN with spin–orbit coupling", "program": "dft", "known_error": "In our tests on 11 semiconductors with no atom heavier than tellurium, r²SCAN's split-off energies were typically 5% under the measured ones (in Carrier and Wei, arXiv:cond-mat/0403409), while its gaps are usually too narrow, and its spin splittings have had only one test against measurement (Sakano et al., arXiv:1205.3005)."}, "notes": ["The bands, and so the gap, were made self-consistent with spin–orbit coupling, with no atom moved.", "The crystal has an inversion, which with time reversal keeps every level twofold, so no band's spins are split.", "Coordinates of k are in the reciprocal axes of the conventional cell.", "The remaining notes are on the crystal's structure and ground state.", "The gap in r²SCAN is typically 20 to 30% too narrow, by our tests."], "values": {"r²SCAN_gap_without_the_coupling_eV": 3.35, "r²SCAN_gap_with_the_coupling_eV": 3.36, "valence_top_at": "H", "conduction_bottom_at": "near k = (0, 0, 0.17)", "valence_spin_splitting_meV": 0, "valence_spin_splitting_coefficient_α_eV_Å": 0, "conduction_spin_splitting_meV": 0, "conduction_spin_splitting_coefficient_α_eV_Å": 0}, "structure": {"cell": {"a": 5.579, "c": 6.389}, "sites": [["K", "2d", "1/3", "2/3", 0.4149], ["Sn", "1a", 0, 0, 0], ["As", "2d", "1/3", "2/3", 0.9328], ["O", "6i", 0.1719, 0.8281, 0.7987]], "relaxed_in": "r²SCAN", "starting_structure": "a calculated one, made by putting other elements into a structure from the Materials Project or the Crystallography Open Database and relaxing it with the learned potential PET-OMat"}, "ground_state": {"method": "r²SCAN", "program": "dft", "energy_above_hull_meV_per_atom": 32, "magnetic_order": "none"}, "notes_on_the_results": {"notes": ["Without the coupling, neither edge is a threefold level that lies clear of the other bands, so no split-off energy is given."]}, "run_times": {"this_property": ["r²SCAN+SOC single point with band energies (11 atoms, 4×4×4 k-mesh, with a search for the band edges over many further k-points): 8 s on 16 vCPUs (Intel Xeon)."]}}